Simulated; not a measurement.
{"formula": "KCuMnS3", "space_group": "P2_1/m", "property": "Bader charges", "method": {"name": "r²SCAN, with Bader's analysis of the density", "program": "our DFT code", "known_error": "In our tests on over 100 crystals, our DFT code's and VASP's mean charges of an element differed by 0.01 e in the median, and by about 0.3 e at most, in perchlorates, where our DFT code's match a calculation with all the electrons."}, "notes": ["Sites are numbered by element in the order of the structure's list, and are given only where an element's atoms differ by 0.05 e or more.", "A Bader charge is not an oxidation state: in a salt it's usually smaller, and in an alloy it also counts how the atoms share the space.", "Our own script averages the atoms' charges, and gives any maximum of the density on a bond between two like atoms of a non-metal or metalloid to those atoms.", "Electrons between the atoms, as in an electride, count as an atom's unless the density has a maximum there.", "The remaining notes are on the crystal's structure and ground state.", "Without a U, r²SCAN can turn an insulating sulfide or selenide with moments into a metal, as r²SCAN did GaV₄S₈ in our tests, though most such metals had no gap in HSE06 either.", "r²SCAN can give a metal moments that are too large, or that the real one lacks, and can choose the wrong order."], "caution": "The crystal's structure or ground state is in some doubt; see the notes after the results.", "structure": {"cell": {"a": 8.14, "b": 3.617, "c": 8.902, "beta": 111.71}, "sites": [["K", "2e", 0.2264, 0.25, 0.2616], ["Cu", "2e", 0.0779, 0.25, 0.6003], ["Mn", "2e", 0.6762, 0.25, 0.1489], ["S", "2e", 0.1334, 0.25, 0.869], ["S", "2e", 0.5267, 0.25, 0.864], ["S", "2e", 0.7683, 0.25, 0.4364]], "relaxed_in": "r²SCAN", "starting_structure": "a calculated one from the Alexandria database"}, "values": {"mean_charges_e": {"K": 0.83, "Cu": 0.5, "Mn": 1.35, "S": -0.89}, "charges_of_unlike_sites_e": {"S1": -0.93, "S2": -0.84, "S3": -0.9}, "mean_basin_volumes_Å3": {"K": 20.8, "Cu": 11.9, "Mn": 9.5, "S": 26.4}}, "ground_state": {"method": "r²SCAN", "program": "our DFT code", "energy_above_hull_meV_per_atom": 15, "magnetic_order": "antiferromagnetic", "kind_of_order_is_decided_in_this_method": false}, "notes_on_the_results": {"notes": ["The remaining notes are on the crystal's structure and ground state.", "The magnetic order is undecided, since the lowest states are too close to rank with confidence."]}, "run_times": {"this_property": ["Our DFT code, r²SCAN single point with Bader charges (24 atoms, 192 k-points, spin-polarised): 3.4 min on 16 vCPUs (Intel Xeon)."]}}